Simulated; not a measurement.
{"formula": "NiRhCuSn", "space_group": "F-43m", "property": "optical response and colour of a metal", "method": {"name": "r²SCAN", "program": "dft", "known_error": "In our tests on 21 metals, its reflectance near 633 nm missed the measured one by 4 percentage points in the median, but by 19 to 28 in copper, TiN and AuAl₂, and in an earlier test by 38 in VN."}, "notes": ["The spectrum is that of independent particles, without local fields or spin–orbit coupling. The free electrons' damping isn't calculated, but taken as 0.1 eV. The transitions between bands are smeared by 0.1 eV, and their lifetimes, which would smooth peaks and dips, are left out.", "A reflectance is a flat surface's at normal incidence, and the colour is that of its mirror reflection in daylight. They and ε are means over polarisations. The film is free-standing and has that mean ε, and the sunlight is AM1.5G. The sphere is far smaller than the wavelength, and a value for a range is a mean over photon energy.", "r²SCAN puts the filled d bands of Cu too high, so any transitions from them begin too low, in a true metal by some tenths of an eV. These are the figures of the magnetic order that is given, and can change much with that order. The plasma energy and colour can be far off if the moments are false.", "The lowest plasmon is taken as the first energy at which ε₁ rises through zero with an ε₂ under 2, or under 5 if that zero is sharp. The strongest peak of energy loss can lie far higher. Over 8 eV ε₁ often grazes zero, so the plasmon can be many eV wide, and another zero could have counted. Its energy hasn't been tested against measurement."], "caution": "The crystal's structure or ground state is in some doubt; see the notes after the results.", "values": {"unscreened_plasma_energy_of_free_electrons_eV": 5.68, "lowest_plasmon_eV": 13.67, "interband_onset_eV": null, "reflectance_percent": {"450 nm": 45, "550 nm": 50, "633 nm": 48, "650 nm": 49}, "permittivity_at_633_nm": {"ε1": -1.0, "ε2": 13}, "interband_ε2": {"0.5 eV": 32, "0.75 eV": 19, "1 eV": 20, "1.25 eV": 21, "1.5 eV": 17, "2 eV": 13, "3 eV": 8.6, "5 eV": 6.9}, "plasmonic_quality_−ε1/ε2_at_633_nm": 0.08, "colour_CIELAB": {"L*": 76, "a*": -3, "b*": 4, "C*": 5}, "sunlight_absorbed_by_an_opaque_piece_percent": 41, "daylight_through_a_10_nm_film_percent": 32, "absorption_of_a_small_sphere_in_water_um2_per_um3": {"400 to 700 nm": 23, "700 to 1350 nm": 7.1}, "mean_interband_ε2_from_800_to_2500_nm": 21}, "structure": {"cell": {"a": 6.056}, "sites": [["Ni", "4a", 0, 0, 0], ["Rh", "4b", 0.5, 0.5, 0.5], ["Cu", "4c", 0.25, 0.25, 0.25], ["Sn", "4d", 0.75, 0.75, 0.75]], "relaxed_in": "r²SCAN", "starting_structure": "a calculated one from the Alexandria database"}, "ground_state": {"method": "r²SCAN", "program": "dft", "energy_above_hull_meV_per_atom": 52, "magnetic_order": "ferromagnetic", "kind_of_order_is_decided_in_this_method": false}, "notes_on_the_results": {"notes": ["The mean ε₁ first rises through zero at 3.20 eV, but with an ε₂ of 7.9 that is too damped to count as a plasmon. The lowest zero that is sharp, or has little loss, is the plasmon at 13.67 eV.", "Up to 8 eV, the mean ε₂ of the transitions between bands has a local peak of 8.9 at 6.6 eV. It is already over 1 at 0.3 eV, the lowest energy that is looked at, so no onset is given. A clear window, in which it stays under 1 just above the plasmon, is looked for only where the plasmon lies under 5 eV.", "The absorption of a small sphere of it in water has no strong, clear peak between 0.5 and 5 eV, but rises to 56 μm² per μm³ by 5 eV. The sphere's plasmon needs ε₁ near −3.5 and a small ε₂.", "The remaining notes are on the crystal's structure and ground state.", "The magnetic order is undecided, since the lowest states are too close to rank with confidence. DFT often gives a metal weak moments that the real one lacks, so this one's may not be real."]}, "run_times": {"this_property": ["r²SCAN single point with independent-particle optics (4 atoms, 16×16×16 k-mesh, 64 bands, k·p interpolation between the k-points, spin-polarised): 1.7 min on 4 vCPUs (AMD EPYC)."]}}